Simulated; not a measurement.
{"formula": "AgAsSeS", "space_group": "Pm", "property": "optical response and colour of a metal", "method": {"name": "r²SCAN", "program": "dft", "known_error": "In our tests on 21 metals, its reflectance near 633 nm missed the measured one by 4 percentage points in the median, but by 19 to 28 in copper, TiN and AuAl₂, and in an earlier test by 38 in VN."}, "notes": ["The spectrum is that of independent particles, without local fields or spin–orbit coupling. The free electrons' damping isn't calculated, but taken as 0.1 eV. The transitions between bands are smeared by 0.1 eV, and their lifetimes, which would smooth peaks and dips, are left out.", "A reflectance is a flat surface's at normal incidence, and the colour is that of its mirror reflection in daylight. They and ε are means over polarisations. The film is free-standing and has that mean ε, and the sunlight is AM1.5G. The sphere is far smaller than the wavelength, and a value for a range is a mean over photon energy. The dip is the lowest clear local minimum from 390 to 750 nm, and its place is only rough.", "r²SCAN puts the filled d bands of Ag too high, so any transitions from them begin too low, in a true metal by some tenths of an eV.", "The remaining notes are on the crystal's structure and ground state.", "r²SCAN puts Cu's and Ag's filled d levels too high, so such a compound's gap is typically 0.6 to 1.1 eV too narrow, and can close."], "structure": {"cell": {"a": 3.994, "b": 3.764, "c": 5.938, "beta": 94.25}, "sites": [["Ag", "1a", 0, 0, 0], ["As", "1b", 0.5032, 0.5, 0.538], ["Se", "1a", 0.0914, 0, 0.4492], ["S", "1b", 0.5257, 0.5, 0.9071]], "relaxed_in": "r²SCAN", "starting_structure": "a calculated one from the Alexandria database"}, "values": {"unscreened_plasma_energy_of_free_electrons_eV": null, "polarisation_of_plasmon_and_onset": "none, as they are those of the mean ε", "lowest_plasmon_eV": null, "interband_onset_eV": null, "reflectance_percent": {"450 nm": 36, "550 nm": 41, "633 nm": 40, "650 nm": 40}, "permittivity_at_633_nm": {"ε1": 8.7, "ε2": 13}, "dip_in_reflectance": {"wavelength_nm": 460, "reflectance_percent": 35}, "interband_ε2": {"0.5 eV": 6.5, "0.75 eV": 9.8, "1 eV": 10, "1.25 eV": 12, "1.5 eV": 13, "2 eV": 13, "3 eV": 11, "5 eV": 8.7}, "colour_CIELAB": {"L*": 69, "a*": 0, "b*": 4, "C*": 4}, "sunlight_absorbed_by_an_opaque_piece_percent": 60, "daylight_through_a_10_nm_film_percent": 36, "width_of_hyperbolic_range_eV": 0.0, "absorption_of_a_small_sphere_in_water_um2_per_um3": {"400 to 700 nm": 11, "700 to 1350 nm": 3.2}, "mean_interband_ε2_from_800_to_2500_nm": 11}, "ground_state": {"method": "r²SCAN", "program": "dft", "energy_above_hull_meV_per_atom": 23, "magnetic_order": "none"}, "notes_on_the_results": {"notes": ["In this method it is a semimetal, whose few free carriers depend on how the Fermi level is smeared. Their plasma energy comes out about 0.2 eV (0.3 along a, 0.2 along b and 0.1 perpendicular to the ab plane), which is too rough to count as a value, and the plasmon gets none either.", "Up to 8 eV, the mean ε₂ of the transitions between bands has local peaks of 13 at 1.5 eV, 11 at 3.0 eV and 9.5 at 5.2 eV. It is already over 1 at 0.3 eV, the lowest energy that is looked at, so no onset is given.", "At 633 nm, by axis, ε is 5.9 + 21i along b, 8.6 + 6.9i at 20° from c and 12 + 9.5i at 15° from a. Depending on the polarisation, the reflectance runs from 29 to 51%, a contrast of 22 points.", "The absorption of a small sphere of it in water has no strong, clear peak between 0.5 and 5 eV, but rises to 39 μm² per μm³ by 5 eV. The sphere's plasmon needs ε₁ near −3.5 and a small ε₂.", "From 5.13 eV to 6.99 eV, ε₁ is negative for one polarisation and positive for another, and that is the widest of several such stretches. But to count as hyperbolic it has to be larger in size than ε₂ in both, and no such range is 0.05 eV wide. Within that stretch it comes nearest at 5.60 eV, where ε is −2.4 + 7.2i along b and 3.4 + 10i along c."]}, "run_times": {"this_property": ["r²SCAN single point with independent-particle optics (4 atoms, 648 k-points, 26 empty bands): 48 min on 4 vCPUs (AMD EPYC)."]}}